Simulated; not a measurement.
{"material": "β-Al₁.₂₅In₀.₂₅Ga₀.₅O₃/β-Al₀.₂₅Ga₁.₇₅O₃ on β-Ga₂O₃(010)", "family": "junctions of β-Ga₂O₃'s alloys", "design": {"substrate": "beta-Ga2O3", "face": "010", "first": "beta-Al1.25In0.25Ga0.5O3", "second": "beta-Al0.25Ga1.75O3"}, "junction": "β-Al₁.₂₅In₀.₂₅Ga₀.₅O₃/β-Al₀.₂₅Ga₁.₇₅O₃ on β-Ga₂O₃(010)", "structure": "β-gallia", "substrate": "β-Ga₂O₃", "face": "(010)", "method": {"program": "dft", "version": "0.2.0 for most permittivities and relaxations of superlattices", "settings": "PAW at 520 eV. Each layer is relaxed in r²SCAN as a strained bulk crystal. Its band edges are those of a dielectric-dependent hybrid, which is PBE0 with its share of exact exchange set once to the inverse of the layer's electronic permittivity in r²SCAN. r²SCAN adds the shifts from a finer k-mesh and from spin–orbit coupling. The potentials at the atoms of an r²SCAN superlattice line up the two layers, whose middles are held while the interfaces relax, and the barriers are the mean of its two interfaces'."}, "check_against_measurements": {"summary": "The barrier for electrons was compared with 10 measured junctions of β-(Al,Ga)₂O₃ on β-Ga₂O₃ (Bhuiyan et al., 2020, 2021 and 2023; Wakabayashi et al., 2018), each a valence offset from photoemission plus measured gaps, with up to 52% Al, which was rounded to eighths. Its mean error was 0.07 eV in a value and 0.12 eV in a change between two junctions, but nine of the ten come from one laboratory and are uncertain by 0.15 to 0.2 eV, and four are on (100), which isn't offered here since its calculated value depends by up to 0.2 eV on where the alloy's cell is cut. The barrier for holes, on which the type of alignment rests, failed its check, and the face's effect, alloys with In or more Al, other substrates and the gaps are unchecked.", "properties": {"barrier for electrons": {"bar": "met", "least_change_taken_as_resolved": "0.2 eV"}}, "failed": {"barrier for holes": "an error in a change of 0.133 eV, against a bar of 0.06 and 0.125 for predicting no change"}}, "warnings": "An alloy is one small ordered cell, the interfaces are undoped, and the atoms don't vibrate. Whether a layer could be grown, or would relax its strain, separate or take another structure, is untested.", "definitions": "The barrier for electrons is the second layer's conduction edge less the first's, and that for holes is the first's valence edge less the second's. Of the four methods, the last is the result, and the only one that the check against measurements speaks of. The substrate only sets the lattice in the plane. Strain is positive under tension, against a lattice that in an alloy is interpolated linearly between calculated ones.", "barriers_from_the_first_layer_into_the_second_eV": {"r²SCAN": {"electrons": -0.466, "holes": 0.062}, "HSE06": {"electrons": -0.394, "holes": 0.035}, "dielectric-dependent hybrid": {"electrons": -0.502, "holes": -0.177}, "that hybrid with spin–orbit coupling": {"electrons": -0.502, "holes": -0.177}}, "calculated_alignment": "straddling (type I)", "layers": [{"material": "β-Al₁.₂₅In₀.₂₅Ga₀.₅O₃", "is_an_ordered_model_of_an_alloy": true, "strains_along_the_cell_vectors_in_the_plane_percent": [1.15, 0.8], "principal_strains_in_the_plane_percent": [0.55, 1.26], "strain_along_the_growth_percent": -0.57, "mean_bonds_A": {"In–O": 2.133, "Al–O": 1.956, "Al–O in tetrahedra": 1.788, "Ga–O in tetrahedra": 1.842}, "electronic_permittivity_r2scan": 3.31, "share_of_exact_exchange": 0.302, "orbitals_of_the_edges_r2scan": {"valence": {"O 2p": 0.978, "Al 3p": 0.013}, "conduction": {"O 2s": 0.274, "O 2p": 0.115, "In 5s": 0.183, "In 5p": 0.007, "Al 3s": 0.153, "Al 3p": 0.016, "Ga 4s": 0.248}}, "gap_eV": {"r²SCAN": 3.557, "HSE06": 4.651, "dielectric-dependent hybrid": 5.918, "that hybrid with spin–orbit coupling": 5.919}, "structure_before_relaxing_A": {"symbols": ["O", "O", "O", "O", "O", "O", "O", "O", "O", "O", "O", "O", "In", "Al", "Al", "Al", "Al", "Al", "Ga", "Ga"], "cell": [[5.809, 0.0, 0.0], [-2.925066, 11.899769, 0.0], [0.0, 0.0, 2.988865]], "positions": [[0.156354, 1.963462, 0.0], [2.764431, 2.05866, 0.0], [0.04208, 5.902285, 0.0], [2.841854, 5.997484, 0.0], [0.119503, 9.841109, 0.0], [2.72758, 9.936307, 0.0], [4.304387, 0.047599, 1.494432], [1.582036, 3.891225, 1.494432], [4.190113, 3.986423, 1.494432], [-1.306179, 7.913346, 1.494432], [1.301898, 8.008545, 1.494432], [-1.420453, 11.85217, 1.494432], [2.990452, 4.045922, 0.0], [-0.106518, 7.853848, 0.0], [1.356015, 1.903963, 1.494432], [1.527919, 9.995806, 1.494432], [4.354899, 1.070979, 0.0], [-1.470965, 10.82879, 0.0], [-0.008432, 4.878905, 1.494432], [2.892366, 7.020864, 1.494432]]}, "structure_after_relaxing_A": {"symbols": ["O", "O", "O", "O", "O", "O", "O", "O", "O", "O", "O", "O", "In", "Al", "Al", "Al", "Al", "Al", "Ga", "Ga"], "cell": [[5.809, 0.0, 0.0], [-2.925066, 11.899769, 0.0], [0.0, 0.0, 2.987773]], "positions": [[0.133352, 1.700759, 0.0], [2.716427, 1.838043, 0.0], [0.10988, 6.065597, -0.0], [2.877985, 6.17653, -0.0], [0.094466, 9.885419, 0.0], [2.68972, 10.014821, 0.0], [4.275379, 0.016334, 1.493887], [1.431247, 3.733743, 1.493887], [4.381359, 3.947038, 1.493887], [-1.205162, 7.995172, 1.493887], [1.296515, 8.153105, 1.493887], [-1.458646, 11.726856, 1.493887], [2.957136, 4.036182, 0.0], [-0.040671, 7.960462, -0.0], [1.29331, 1.702451, 1.493887], [1.490793, 10.069649, 1.493887], [4.317387, 0.966297, 0.0], [-1.501552, 10.782545, 0.0], [0.045787, 4.989192, 1.493887], [2.934628, 7.237497, 1.493887]]}}, {"material": "β-Al₀.₂₅Ga₁.₇₅O₃", "is_an_ordered_model_of_an_alloy": true, "strains_along_the_cell_vectors_in_the_plane_percent": [0.41, 0.46], "principal_strains_in_the_plane_percent": [0.41, 0.48], "strain_along_the_growth_percent": -0.43, "mean_bonds_A": {"Al–O": 1.945, "Ga–O": 1.997, "Ga–O in tetrahedra": 1.846}, "electronic_permittivity_r2scan": 3.67, "share_of_exact_exchange": 0.272, "orbitals_of_the_edges_r2scan": {"valence": {"O 2p": 0.985, "Ga 4p": 0.006, "Ga 3d": 0.006}, "conduction": {"O 2s": 0.312, "O 2p": 0.026, "Al 3s": 0.039, "Ga 4s": 0.607, "Ga 4p": 0.015}}, "gap_eV": {"r²SCAN": 3.154, "HSE06": 4.292, "dielectric-dependent hybrid": 5.239, "that hybrid with spin–orbit coupling": 5.24}, "structure_before_relaxing_A": {"symbols": ["O", "O", "O", "O", "O", "O", "O", "O", "O", "O", "O", "O", "Al", "Ga", "Ga", "Ga", "Ga", "Ga", "Ga", "Ga"], "cell": [[5.809, 0.0, 0.0], [-2.925066, 11.899769, 0.0], [0.0, 0.0, 3.014985]], "positions": [[0.156354, 1.963462, 0.0], [2.764431, 2.05866, 0.0], [0.04208, 5.902285, 0.0], [2.841854, 5.997484, 0.0], [0.119503, 9.841109, 0.0], [2.72758, 9.936307, 0.0], [4.304387, 0.047599, 1.507493], [1.582036, 3.891225, 1.507493], [4.190113, 3.986423, 1.507493], [-1.306179, 7.913346, 1.507493], [1.301898, 8.008545, 1.507493], [-1.420453, 11.85217, 1.507493], [2.990452, 4.045922, 0.0], [-0.106518, 7.853848, 0.0], [1.356015, 1.903963, 1.507493], [1.527919, 9.995806, 1.507493], [4.354899, 1.070979, 0.0], [-1.470965, 10.82879, 0.0], [-0.008432, 4.878905, 1.507493], [2.892366, 7.020864, 1.507493]]}, "structure_after_relaxing_A": {"symbols": ["O", "O", "O", "O", "O", "O", "O", "O", "O", "O", "O", "O", "Al", "Ga", "Ga", "Ga", "Ga", "Ga", "Ga", "Ga"], "cell": [[5.809, 0.0, 0.0], [-2.925066, 11.899769, 0.0], [0.0, 0.0, 3.009877]], "positions": [[0.160487, 1.993425, 0.0], [2.79136, 2.129432, 0.0], [0.03143, 5.880489, 0.0], [2.842587, 5.92308, 0.0], [0.115785, 9.829417, 0.0], [2.735962, 9.956781, 0.0], [4.311138, 0.058715, 1.504938], [1.615019, 3.909708, 1.504938], [4.132336, 4.01775, 1.504938], [-1.324289, 7.877501, 1.504938], [1.308981, 7.993755, 1.504938], [-1.411767, 11.883042, 1.504938], [2.973799, 4.062206, 0.0], [-0.103024, 7.811971, 0.0], [1.385064, 1.917858, 1.504938], [1.520453, 10.008525, 1.504938], [4.359147, 1.108296, 0.0], [-1.46156, 10.830242, 0.0], [-0.025392, 4.829126, 1.504938], [2.881826, 6.976373, 1.504938]]}}], "superlattice": {"thicknesses_A": {"β-Al₀.₂₅Ga₁.₇₅O₃": 10.5, "β-Al₁.₂₅In₀.₂₅Ga₀.₅O₃": 10.5}, "atoms_held": [2, 5, 9, 12, 16, 19, 22, 25, 29, 32, 36, 39, 44, 47, 50, 53, 58, 61, 64, 67, 71, 74, 78, 81, 85, 88, 93, 96, 100, 103, 107, 110, 113, 116, 121, 124, 127, 130, 135, 138], "structure_before_relaxing_A": {"symbols": ["O", "O", "O", "O", "O", "O", "O", "O", "O", "O", "O", "O", "O", "O", "O", "O", "O", "O", "O", "O", "O", "O", "O", "O", "O", "O", "O", "O", "O", "O", "O", "O", "O", "O", "O", "O", "O", "O", "O", "O", "O", "O", "Al", "Al", "Al", "Al", "Ga", "Ga", "Ga", "Ga", "Ga", "Ga", "Ga", "Ga", "Ga", "Ga", "Ga", "Ga", "Ga", "Ga", "Ga", "Ga", "Ga", "Ga", "Ga", "Ga", "Ga", "Ga", "Ga", "Ga", "O", "O", "O", "O", "O", "O", "O", "O", "O", "O", "O", "O", "O", "O", "O", "O", "O", "O", "O", "O", "O", "O", "O", "O", "O", "O", "O", "O", "O", "O", "O", "O", "O", "O", "O", "O", "O", "O", "O", "O", "O", "O", "In", "In", "In", "Al", "Al", "Al", "Al", "Al", "Al", "Al", "Al", "Al", "Al", "Al", "Al", "Al", "Al", "Al", "Al", "Al", "Al", "Ga", "Ga", "Ga", "Ga", "Ga", "Ga", "Ga"], "cell": [[5.809, 0.0, 0.0], [-2.925066, 11.899769, 0.0], [0.0, 0.0, 20.991775]], "positions": [[0.160487, 1.993425, 0.0], [0.160487, 1.993425, 3.009877], [0.160487, 1.993425, 6.019754], [0.160487, 1.993425, 9.029631], [2.79136, 2.129432, 3.009877], [2.79136, 2.129432, 6.019754], [2.79136, 2.129432, 9.029631], [0.03143, 5.880489, 0.0], [0.03143, 5.880489, 3.009877], [0.03143, 5.880489, 6.019754], [0.03143, 5.880489, 9.029631], [2.842587, 5.92308, 3.009877], [2.842587, 5.92308, 6.019754], [2.842587, 5.92308, 9.029631], [0.115785, 9.829417, 0.0], [0.115785, 9.829417, 3.009877], [0.115785, 9.829417, 6.019754], [0.115785, 9.829417, 9.029631], [2.735962, 9.956781, 3.009877], [2.735962, 9.956781, 6.019754], [2.735962, 9.956781, 9.029631], [4.311138, 0.058715, 1.504938], [4.311138, 0.058715, 4.514815], [4.311138, 0.058715, 7.524692], [1.615019, 3.909708, 1.504938], [1.615019, 3.909708, 4.514815], [1.615019, 3.909708, 7.524692], [1.615019, 3.909708, 10.534569], [4.132336, 4.01775, 1.504938], [4.132336, 4.01775, 4.514815], [4.132336, 4.01775, 7.524692], [-1.324289, 7.877501, 1.504938], [-1.324289, 7.877501, 4.514815], [-1.324289, 7.877501, 7.524692], [-1.324289, 7.877501, 10.534569], [1.308981, 7.993755, 1.504938], [1.308981, 7.993755, 4.514815], [1.308981, 7.993755, 7.524692], [-1.411767, 11.883042, 1.504938], [-1.411767, 11.883042, 4.514815], [-1.411767, 11.883042, 7.524692], [-1.411767, 11.883042, 10.534569], [2.973799, 4.062206, 0.0], [2.973799, 4.062206, 3.009877], [2.973799, 4.062206, 6.019754], [2.973799, 4.062206, 9.029631], [-0.103024, 7.811971, 3.009877], [-0.103024, 7.811971, 6.019754], [-0.103024, 7.811971, 9.029631], [1.385064, 1.917858, 1.504938], [1.385064, 1.917858, 4.514815], [1.385064, 1.917858, 7.524692], [1.520453, 10.008525, 1.504938], [1.520453, 10.008525, 4.514815], [1.520453, 10.008525, 7.524692], [1.520453, 10.008525, 10.534569], [4.359147, 1.108296, 0.0], [4.359147, 1.108296, 3.009877], [4.359147, 1.108296, 6.019754], [4.359147, 1.108296, 9.029631], [-1.46156, 10.830242, 3.009877], [-1.46156, 10.830242, 6.019754], [-1.46156, 10.830242, 9.029631], [-0.025392, 4.829126, 1.504938], [-0.025392, 4.829126, 4.514815], [-0.025392, 4.829126, 7.524692], [2.881826, 6.976373, 1.504938], [2.881826, 6.976373, 4.514815], [2.881826, 6.976373, 7.524692], [2.881826, 6.976373, 10.534569], [0.133352, 1.700759, 12.028456], [0.133352, 1.700759, 15.016229], [0.133352, 1.700759, 18.004002], [2.716427, 1.838043, 12.028456], [2.716427, 1.838043, 15.016229], [2.716427, 1.838043, 18.004002], [2.716427, 1.838043, -0.0], [0.10988, 6.065597, 12.028456], [0.10988, 6.065597, 15.016229], [0.10988, 6.065597, 18.004002], [2.877985, 6.17653, 12.028456], [2.877985, 6.17653, 15.016229], [2.877985, 6.17653, 18.004002], [2.877985, 6.17653, -0.0], [0.094466, 9.885419, 12.028456], [0.094466, 9.885419, 15.016229], [0.094466, 9.885419, 18.004002], [2.68972, 10.014821, 12.028456], [2.68972, 10.014821, 15.016229], [2.68972, 10.014821, 18.004002], [2.68972, 10.014821, -0.0], [4.275379, 0.016334, 10.53457], [4.275379, 0.016334, 13.522343], [4.275379, 0.016334, 16.510116], [4.275379, 0.016334, 19.497889], [1.431247, 3.733743, 13.522343], [1.431247, 3.733743, 16.510116], [1.431247, 3.733743, 19.497889], [4.381359, 3.947038, 10.53457], [4.381359, 3.947038, 13.522343], [4.381359, 3.947038, 16.510116], [4.381359, 3.947038, 19.497889], [-1.205162, 7.995172, 13.522343], [-1.205162, 7.995172, 16.510116], [-1.205162, 7.995172, 19.497889], [1.296515, 8.153105, 10.53457], [1.296515, 8.153105, 13.522343], [1.296515, 8.153105, 16.510116], [1.296515, 8.153105, 19.497889], [-1.458646, 11.726856, 13.522343], [-1.458646, 11.726856, 16.510116], [-1.458646, 11.726856, 19.497889], [2.957136, 4.036182, 12.028456], [2.957136, 4.036182, 15.016229], [2.957136, 4.036182, 18.004002], [-0.040671, 7.960462, 12.028456], [-0.040671, 7.960462, 15.016229], [-0.040671, 7.960462, 18.004002], [-0.040671, 7.960462, -0.0], [1.29331, 1.702451, 10.53457], [1.29331, 1.702451, 13.522343], [1.29331, 1.702451, 16.510116], [1.29331, 1.702451, 19.497889], [1.490793, 10.069649, 13.522343], [1.490793, 10.069649, 16.510116], [1.490793, 10.069649, 19.497889], [4.317387, 0.966297, 12.028456], [4.317387, 0.966297, 15.016229], [4.317387, 0.966297, 18.004002], [-1.501552, 10.782545, 12.028456], [-1.501552, 10.782545, 15.016229], [-1.501552, 10.782545, 18.004002], [-1.501552, 10.782545, -0.0], [0.045787, 4.989192, 10.53457], [0.045787, 4.989192, 13.522343], [0.045787, 4.989192, 16.510116], [0.045787, 4.989192, 19.497889], [2.934628, 7.237497, 13.522343], [2.934628, 7.237497, 16.510116], [2.934628, 7.237497, 19.497889]]}, "structure_after_relaxing_A": {"symbols": ["O", "O", "O", "O", "O", "O", "O", "O", "O", "O", "O", "O", "O", "O", "O", "O", "O", "O", "O", "O", "O", "O", "O", "O", "O", "O", "O", "O", "O", "O", "O", "O", "O", "O", "O", "O", "O", "O", "O", "O", "O", "O", "Al", "Al", "Al", "Al", "Ga", "Ga", "Ga", "Ga", "Ga", "Ga", "Ga", "Ga", "Ga", "Ga", "Ga", "Ga", "Ga", "Ga", "Ga", "Ga", "Ga", "Ga", "Ga", "Ga", "Ga", "Ga", "Ga", "Ga", "O", "O", "O", "O", "O", "O", "O", "O", "O", "O", "O", "O", "O", "O", "O", "O", "O", "O", "O", "O", "O", "O", "O", "O", "O", "O", "O", "O", "O", "O", "O", "O", "O", "O", "O", "O", "O", "O", "O", "O", "O", "O", "In", "In", "In", "Al", "Al", "Al", "Al", "Al", "Al", "Al", "Al", "Al", "Al", "Al", "Al", "Al", "Al", "Al", "Al", "Al", "Al", "Ga", "Ga", "Ga", "Ga", "Ga", "Ga", "Ga"], "cell": [[5.809, 0.0, 0.0], [-2.925066, 11.899769, 0.0], [0.0, 0.0, 20.991775]], "positions": [[0.186038, 1.853774, -0.063674], [0.171961, 1.956558, 2.987178], [0.160487, 1.993425, 6.019754], [0.202746, 1.863788, 9.090866], [2.784352, 2.121241, 2.99388], [2.79136, 2.129432, 6.019754], [2.764163, 2.080358, 9.063489], [0.058512, 6.012334, 0.039441], [0.03318, 5.900187, 3.017108], [0.03143, 5.880489, 6.019754], [0.061344, 5.946459, 8.992297], [2.837753, 5.940448, 2.995017], [2.842587, 5.92308, 6.019754], [2.839858, 5.946928, 9.052434], [0.063648, 9.838612, -0.038701], [0.113811, 9.826981, 3.007491], [0.115785, 9.829417, 6.019754], [0.118168, 9.851409, 9.024031], [2.730135, 9.955418, 2.994282], [2.735962, 9.956781, 6.019754], [2.730686, 9.950566, 9.049851], [4.289169, 0.051838, 1.497067], [4.311138, 0.058715, 4.514815], [4.31523, 0.063809, 7.530022], [1.596152, 3.902335, 1.501749], [1.615019, 3.909708, 4.514815], [1.606085, 3.900758, 7.524082], [1.521223, 3.798763, 10.402071], [4.133525, 4.034009, 1.541198], [4.132336, 4.01775, 4.514815], [4.131906, 4.016278, 7.492339], [-1.302716, 7.895452, 1.444123], [-1.324289, 7.877501, 4.514815], [-1.33257, 7.890056, 7.524202], [-1.272869, 7.935543, 10.578603], [1.299645, 8.025854, 1.43635], [1.308981, 7.993755, 4.514815], [1.310784, 8.008277, 7.525166], [-1.423385, 11.802601, 1.430545], [-1.411767, 11.883042, 4.514815], [-1.408267, 11.865051, 7.529673], [-1.434408, 11.823687, 10.598312], [2.950208, 4.046534, 0.077863], [2.966188, 4.062584, 3.020247], [2.973799, 4.062206, 6.019754], [2.953547, 4.038098, 8.95658], [-0.114859, 7.833788, 2.993607], [-0.103024, 7.811971, 6.019754], [-0.104041, 7.866277, 9.028588], [1.373188, 1.859066, 1.466113], [1.385064, 1.917858, 4.514815], [1.373686, 1.886995, 7.548046], [1.527851, 10.021699, 1.466228], [1.520453, 10.008525, 4.514815], [1.522806, 10.020259, 7.528287], [1.520033, 10.043087, 10.568315], [4.340826, 1.062944, -0.038095], [4.353528, 1.100138, 3.001193], [4.359147, 1.108296, 6.019754], [4.349993, 1.091876, 9.056657], [-1.464358, 10.83292, 2.993099], [-1.46156, 10.830242, 6.019754], [-1.470462, 10.836235, 9.052641], [-0.029717, 4.876448, 1.495535], [-0.025392, 4.829126, 4.514815], [-0.031509, 4.843362, 7.525653], [2.887257, 7.003836, 1.490531], [2.881826, 6.976373, 4.514815], [2.87629, 6.982689, 7.524522], [2.902896, 7.096252, 10.505248], [0.144158, 1.787985, 12.03658], [0.133352, 1.700759, 15.016229], [0.135964, 1.751177, 18.006649], [2.73565, 1.87845, 12.02953], [2.716427, 1.838043, 15.016229], [2.728044, 1.862997, 18.007391], [2.761366, 2.074481, -0.0377], [0.061721, 5.989241, 11.991608], [0.10988, 6.065597, 15.016229], [0.070187, 6.009315, 18.041146], [2.849735, 6.143276, 12.060252], [2.877985, 6.17653, 15.016229], [2.855698, 6.159376, 17.982212], [2.829847, 5.950058, -0.022286], [0.071752, 9.858965, 12.066091], [0.094466, 9.885419, 15.016229], [0.083054, 9.863517, 18.02192], [2.732043, 10.013041, 12.103768], [2.68972, 10.014821, 15.016229], [2.69222, 10.020212, 17.994744], [2.722903, 10.021797, -0.078094], [4.291481, 0.059353, 10.578477], [4.281671, 0.025323, 13.520264], [4.275379, 0.016334, 16.510116], [4.27082, -0.002222, 19.449775], [1.452389, 3.737441, 13.504047], [1.431247, 3.733743, 16.510116], [1.513933, 3.803876, 19.622502], [4.245631, 3.986232, 10.294942], [4.376731, 3.932334, 13.496327], [4.381359, 3.947038, 16.510116], [4.245692, 4.003085, 19.726499], [-1.201989, 7.964231, 13.5303], [-1.205162, 7.995172, 16.510116], [-1.239106, 7.918574, 19.5044], [1.291988, 8.053115, 10.586159], [1.289457, 8.138824, 13.529144], [1.296515, 8.153105, 16.510116], [1.293391, 8.100519, 19.499834], [-1.447987, 11.759435, 13.538811], [-1.458646, 11.726856, 16.510116], [-1.43534, 11.78567, 19.48939], [2.988422, 4.05078, 11.959868], [2.957136, 4.036182, 15.016229], [2.98204, 4.051016, 18.061867], [-0.060037, 7.906229, 12.034376], [-0.040671, 7.960462, 15.016229], [-0.059051, 7.920663, 18.019792], [-0.077494, 7.889193, -0.003045], [1.352145, 1.807663, 10.568502], [1.305529, 1.738718, 13.53902], [1.29331, 1.702451, 16.510116], [1.349495, 1.784428, 19.471386], [1.486289, 10.06293, 13.53773], [1.490793, 10.069649, 16.510116], [1.486068, 10.036715, 19.474911], [4.34262, 1.013922, 12.055657], [4.317387, 0.966297, 15.016229], [4.33041, 0.980275, 17.990186], [-1.480532, 10.809901, 12.054691], [-1.501552, 10.782545, 15.016229], [-1.499358, 10.791696, 18.013119], [-1.482544, 10.802472, -0.033024], [0.010463, 4.899606, 10.487882], [0.05051, 4.971836, 13.524566], [0.045787, 4.989192, 16.510116], [0.012011, 4.926535, 19.555091], [2.929634, 7.233834, 13.523867], [2.934628, 7.237497, 16.510116], [2.909146, 7.122995, 19.535736]]}}, "run_times": ["r²SCAN relaxation of a strained layer in the DFT code (20 atoms): 37 s on 16 vCPUs (AMD EPYC).", "r²SCAN bands and permittivity of a strained layer in the DFT code (20 atoms): 96 s on 16 vCPUs (AMD EPYC).", "r²SCAN, HSE06, dielectric-dependent hybrid and spin–orbit levels of a strained layer in the DFT code (20 atoms): 104 s on 16 vCPUs (AMD EPYC).", "r²SCAN relaxation of a strained layer in the DFT code (20 atoms): 64 s on 16 vCPUs (AMD EPYC).", "r²SCAN bands and permittivity of a strained layer in the DFT code (20 atoms): 416 s on 16 vCPUs (AMD EPYC).", "r²SCAN, HSE06, dielectric-dependent hybrid and spin–orbit levels of a strained layer in the DFT code (20 atoms): 196 s on 16 vCPUs (Intel Xeon).", "r²SCAN relaxation of the superlattice (140 atoms): 87 s on 16 vCPUs (AMD EPYC)."]}